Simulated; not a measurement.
{"formula": "InAsSe", "space_group": "Pnma", "property": "effective masses", "method": {"name": "r²SCAN+rVV10 without spin–orbit coupling or phonons, as the bare bands' conductivity masses, averaged over each edge's carriers at 300 K", "program": "The DFT code and BoltzTraP2 26.3.1", "known_error": "In our tests against HSE06 with spin–orbit coupling, r²SCAN's mean masses were 8% off for the electrons of 12 semiconductors and 13% off for the holes of nine, which were mostly too light."}, "notes": ["The layers lie in the ab plane.", "A carrier's mass is the harmonic mean over directions.", "The distance to the next band is the least at one k-point, among the states within 0.1 eV of the edge.", "Spin–orbit coupling splits a degenerate valence top, and can make the holes' density-of-states mass lighter.", "Coordinates of k are in the reciprocal axes of the conventional cell."], "caution": "The crystal's structure or ground state is in some doubt; see the notes after the results.", "values": {"electron_mass_mₑ": 0.21, "electron_masses_by_direction_mₑ": {"along b": 0.12, "along c": 0.2, "along a": 0.78}, "electron_mass_within_layers_mₑ": 0.21, "electron_density_of_states_mass_mₑ": 0.42, "effective_density_of_conduction_states_at_300_K_per_cm3": 6.9e+18, "conduction_bottom_at": "near k = (0, 0, 0.42)", "distance_to_the_next_conduction_band_eV": 0.0, "hole_mass_mₑ": 0.6, "hole_masses_by_direction_mₑ": {"along c": 0.35, "along b": 0.69, "along a": 1.5}, "hole_mass_within_layers_mₑ": 0.95, "hole_density_of_states_mass_mₑ": 1.1, "effective_density_of_valence_states_at_300_K_per_cm3": 2.9e+19, "valence_top_at": "zone-boundary point k = (0, 0, 0.5)", "distance_to_the_next_valence_band_eV": 0.0}, "structure": {"cell": {"a": 7.496, "b": 3.895, "c": 11.003}, "sites": [["In", "4c", 0.1605, 0.25, 0.0845], ["As", "4c", 0.0074, 0.25, 0.4242], ["Se", "4c", 0.0491, 0.25, 0.8461]], "relaxed_in": "r²SCAN+rVV10", "starting_structure": "a calculated one from the Alexandria database"}, "ground_state": {"method": "r²SCAN+rVV10", "program": "dft", "energy_above_hull_meV_per_atom": 41, "magnetic_order": "none"}, "notes_on_the_results": {"notes": ["Two bands meet at the valence top.", "The remaining notes are on the crystal's structure and ground state.", "At its size, the gap in r²SCAN+rVV10 is typically 20 to 40% too narrow, by our tests, and can be under half the real one."]}, "run_times": {"this_property": ["r²SCAN+rVV10 single point with band energies, 6 runs (12 atoms, 72 k-points): from 9 s (bands at 40 k-points) to 19 s (bands at 320 k-points) on 16 vCPUs (AMD EPYC), summing to 86 s.", "r²SCAN+rVV10 single point with band energies (12 atoms, 72 k-points, bands at 2 k-points): 16 s on 4 vCPUs (AMD EPYC).", "BoltzTraP2, band interpolation and Boltzmann transport (12 atoms, 5 bands, 664 irreducible k-points): 13 s on 4 vCPUs (AMD EPYC).", "Together these used 25 vCPU-minutes."]}}